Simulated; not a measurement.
{"series": "H at one Si vacancy (at Si141, a vacancy of Si) in a stack of nitrided SiO₂ on 4H-SiC(11-20), by the number of passivating atoms", "what_changes": "the number of passivating atoms", "about": "These values are gathered from the members' own records, and the series may have further members that aren't given here. A pair of members is compared in the methods that have both. The methods disagree on it if two put it in opposite orders, each by more than any stated margin, and it's otherwise too close to tell if one is within that margin. Signs are counted likewise. A percentage is null where the mean size is within the margin. Agreement between methods doesn't show that they're right.", "quantities": [{"quantity": "the binding energy against the free atoms or radicals, in eV, with the Fermi level at mid-gap in 4H-SiC", "methods_and_checks": ["Plane-wave PAW DFT, with waves that fade out about a cutoff of 510 eV and end at 561, the one k-point (¼, ¼, ¼) and 0.01 eV of Gaussian smearing. The meta-GGA r²SCAN and the screened hybrid HSE06 each relaxed all the atoms, at a fixed lattice. The learned potential PET-MAD proposed the forms. Each defect is in its lowest held charge, and a group such as OH is whole unless a note says otherwise. A layer's band edges are calculated apart, in the same functional on a k-mesh, and lined up by the potential at its inner atoms. They are the bulk material's, and lack a thin layer's confinement, though a monolayer's are those of the lone sheet. A crystal's have r²SCAN's shift from spin–orbit coupling, which nothing else has, and a glass's lie in the tails of its bands. Against 10 measured activation energies of H₂'s reaction with dangling bonds and of the H's loss, with zero-point terms, HSE06 was 0.35 eV off on average (16% of their size). That missed our marks, but beat predicting no change between like cases. The others' mean misses were: HISS 0.36 eV (17%), r²SCAN 0.39 eV (18%). At the Si and Ge of a channel, its barriers counted from H₂ in the gas were on average 0.33 eV too low (21%), and its energies to free an H atom 0.48 eV too high (18%). Some of the measured barriers count from H₂ dissolved in the oxide, which could move that first error by 0.1 eV (6%) either way. Those are all in Si, SiGe, SiC or SiO₂, and no other material's, passivant's or step's energy was checked. r²SCAN's anharmonic X–H stretches were on average 2.6% from 12 measured ones, some of them on free surfaces. That failed our check, as it did no better between like cases than predicting no change. Against 10 measured levels of dangling bonds at Si and SiC under SiO₂, HSE06 was 0.58 eV off on average (28% of the gap). That failed our check, as it did no better between like cases than predicting no change. On Si its +1/0 levels were on average 0.31 eV too low (28%), and its 0/−1 levels 0.13 eV too high (12%). On SiC those of a C adatom over a second-layer C, which may not be the measured centre, were 2.01 eV too high (62%). On the hollow site, which was tried afterwards, its +1/0 level was 0.43 eV too low (13%), and its 0/−1 level 0.92 eV too high (28%). Against 46 measured levels of main-group defects in bulk crystals, placed in the middle of such stacks' channels, HSE06 gave a value for 43, and was 0.13 eV off on average (7% of the gap). That missed our marks, but beat predicting no change between like cases. Against 24 measured levels of transition metals placed likewise, HSE06 was 0.18 eV off on average (13% of the gap). That passed our check. Against 9 measured levels in insulators, which are less surely assigned, HSE06 gave a value for 7, and was 0.54 eV off on average (8% of the insulator's calculated gap), mostly too low. That missed our marks, but beat predicting no change between like cases. Against 36 measured valence offsets at insulators, HSE06 was 0.73 eV off on average (36% of their size), mostly too low. That missed our marks, but beat predicting no change between like cases. HSE06's isotropic hyperfine couplings were a median of 22% from 9 measured ones. That missed our marks, but beat predicting no change between like cases."], "members": [{"member": "H", "note": "At mid-gap HSE06 has the charge +1 when bare, and −1 with the passivant. In HSE06's charge +3 the passivant has left the defect's own atoms, and bonds to N150. In HSE06's charge +2 the passivant has left the defect's own atoms, and bonds to N160. In HSE06's charge +1 the passivant has left the defect's own atoms, and bonds to N160. Bare: In r²SCAN charge −3 lies 0.59 eV lower, by its relaxation alone, once the defect has moved to a site nearby, which isn't counted here. Bare: In r²SCAN charge −4 lies 0.86 eV lower, by its relaxation alone, once the defect has moved to a site nearby, which isn't counted here. Bare: In HSE06's charge +2, +1 and 0 a neighbouring C has moved into the vacant site and left its own, which makes another defect. So a level between such a charge and another joins two different defects. Bare: In HSE06 these atoms have left their sites in the clean stack, by up to 3.1 Å: in charge +1 and 0, N152. The energies and levels of such a charge include that rearrangement. With the passivant: In HSE06's charge +3, +2 and +1 a neighbouring C has moved into the vacant site and left its own, which makes another defect. So a level between such a charge and another joins two different defects. With the passivant: In HSE06 these atoms have left their sites in the clean stack, by up to 3.1 Å: in charge +2 and +1, N152. The energies and levels of such a charge include that rearrangement. With the passivant: In charge +1 the atoms ended in different forms in HSE06 and r²SCAN, so part of their difference is one of structure. With the passivant: In HSE06's charge +3 the defect's rebonding has left Si109 short of a bond, about 3 Å away and 5.4 Å into the 4H-SiC from interface 1, 4H-SiC(11-20) under nitrided SiO₂. In HSE06's charge +3 the defect's rebonding has left Si119 short of a bond, about 3 Å away and 3.8 Å into the 4H-SiC from interface 1, 4H-SiC(11-20) under nitrided SiO₂. In HSE06's charge +3 the defect's rebonding has left Si127 short of a bond, about 3 Å away and 3.8 Å into the 4H-SiC from interface 1, 4H-SiC(11-20) under nitrided SiO₂. A carrier on such an atom counts as staying at the defect, but the place given and the model of the images don't follow it there. ", "HSE06": 3.37, "HISS": 3.7, "r²SCAN": 3.93}, {"member": "2 H", "note": "At mid-gap HSE06 has the charge +1 when bare, and −1 with the passivant. In HSE06's charge +4 the passivant has left the defect's own atoms, and bonds to N150 and N160. In HSE06's charge +3 the passivant has left the defect's own atoms, and bonds to N150 and N160. Bare: In r²SCAN charge −3 lies 0.59 eV lower, by its relaxation alone, once the defect has moved to a site nearby, which isn't counted here. Bare: In r²SCAN charge −4 lies 0.86 eV lower, by its relaxation alone, once the defect has moved to a site nearby, which isn't counted here. Bare: In HSE06's charge +2, +1 and 0 a neighbouring C has moved into the vacant site and left its own, which makes another defect. So a level between such a charge and another joins two different defects. Bare: In HSE06 these atoms have left their sites in the clean stack, by up to 3.1 Å: in charge +1 and 0, N152. The energies and levels of such a charge include that rearrangement. With the passivant: In HSE06's charge +4, +3 and +2 a neighbouring C has moved into the vacant site and left its own, which makes another defect. So a level between such a charge and another joins two different defects. With the passivant: In HSE06 these atoms have left their sites in the clean stack, by up to 3.0 Å: in charge +4 and +3, C120; in charge +2, N152. The energies and levels of such a charge include that rearrangement. With the passivant: In charge +3 the atoms ended in different forms in HSE06 and r²SCAN, so part of their difference is one of structure. With the passivant: In HSE06's charge +4 and +3 the defect's rebonding has left Si109 short of a bond, about 3 Å away and 5.4 Å into the 4H-SiC from interface 1, 4H-SiC(11-20) under nitrided SiO₂. In HSE06's charge +4 and +3 the defect's rebonding has left Si119 short of a bond, about 3 Å away and 3.8 Å into the 4H-SiC from interface 1, 4H-SiC(11-20) under nitrided SiO₂. In HSE06's charge +4 and +3 the defect's rebonding has left Si127 short of a bond, about 3 Å away and 3.8 Å into the 4H-SiC from interface 1, 4H-SiC(11-20) under nitrided SiO₂. A carrier on such an atom counts as staying at the defect, but the place given and the model of the images don't follow it there. ", "HSE06": 7.56, "HISS": 8.04, "r²SCAN": 8.05}, {"member": "3 H", "note": "At mid-gap HSE06 has the charge +1 when bare, and 0 with the passivant. Bare: In r²SCAN charge −3 lies 0.59 eV lower, by its relaxation alone, once the defect has moved to a site nearby, which isn't counted here. Bare: In r²SCAN charge −4 lies 0.86 eV lower, by its relaxation alone, once the defect has moved to a site nearby, which isn't counted here. Bare: In HSE06's charge +2, +1 and 0 a neighbouring C has moved into the vacant site and left its own, which makes another defect. So a level between such a charge and another joins two different defects. Bare: In HSE06 these atoms have left their sites in the clean stack, by up to 3.1 Å: in charge +1 and 0, N152. The energies and levels of such a charge include that rearrangement. With the passivant: In HSE06's charge +3 and +2 a neighbouring C has moved into the vacant site and left its own, which makes another defect. So a level between such a charge and another joins two different defects. With the passivant: In HSE06 these atoms have left their sites in the clean stack, by up to 3.1 Å: in charge +3 and +2, N152. The energies and levels of such a charge include that rearrangement.", "HSE06": 11.65, "HISS": 12.24, "r²SCAN": 12.01}, {"member": "4 H", "note": "At mid-gap HSE06 has the charge +1 when bare, and 0 with the passivant. Bare: In r²SCAN charge −3 lies 0.59 eV lower, by its relaxation alone, once the defect has moved to a site nearby, which isn't counted here. Bare: In r²SCAN charge −4 lies 0.86 eV lower, by its relaxation alone, once the defect has moved to a site nearby, which isn't counted here. Bare: In HSE06's charge +2, +1 and 0 a neighbouring C has moved into the vacant site and left its own, which makes another defect. So a level between such a charge and another joins two different defects. Bare: In HSE06 these atoms have left their sites in the clean stack, by up to 3.1 Å: in charge +1 and 0, N152. The energies and levels of such a charge include that rearrangement.", "HSE06": 15.65, "HISS": 16.28, "r²SCAN": 15.89}], "agreement": {"margin": 0.05, "all methods": {"on_each_member's_sign": {"agree": 4, "disagree": 0}, "on_each_pair's_order": {"agree": 6, "disagree": 0}}, "HISS against HSE06": {"on_each_member's_sign": {"agree": 4, "disagree": 0}, "on_each_pair's_order": {"agree": 6, "disagree": 0}, "mean_difference": 0.508, "mean_absolute_difference_as_percent_of_the_mean_size": 5.3, "mean_absolute_difference_in_changes_between_members_as_percent_of_their_mean_size": 2.5}, "r²SCAN against HSE06": {"on_each_member's_sign": {"agree": 4, "disagree": 0}, "on_each_pair's_order": {"agree": 6, "disagree": 0}, "mean_difference": 0.413, "mean_absolute_difference_as_percent_of_the_mean_size": 4.3, "mean_absolute_difference_in_changes_between_members_as_percent_of_their_mean_size": 2.7}}}, {"quantity": "the energy that passivation takes up, in eV, with atoms exchanged with their elements and the Fermi level at mid-gap in 4H-SiC", "methods_and_checks": ["Plane-wave PAW DFT, with waves that fade out about a cutoff of 510 eV and end at 561, the one k-point (¼, ¼, ¼) and 0.01 eV of Gaussian smearing. The meta-GGA r²SCAN and the screened hybrid HSE06 each relaxed all the atoms, at a fixed lattice. The learned potential PET-MAD proposed the forms. Each defect is in its lowest held charge, and a group such as OH is whole unless a note says otherwise. A layer's band edges are calculated apart, in the same functional on a k-mesh, and lined up by the potential at its inner atoms. They are the bulk material's, and lack a thin layer's confinement, though a monolayer's are those of the lone sheet. A crystal's have r²SCAN's shift from spin–orbit coupling, which nothing else has, and a glass's lie in the tails of its bands. Against 10 measured activation energies of H₂'s reaction with dangling bonds and of the H's loss, with zero-point terms, HSE06 was 0.35 eV off on average (16% of their size). That missed our marks, but beat predicting no change between like cases. The others' mean misses were: HISS 0.36 eV (17%), r²SCAN 0.39 eV (18%). At the Si and Ge of a channel, its barriers counted from H₂ in the gas were on average 0.33 eV too low (21%), and its energies to free an H atom 0.48 eV too high (18%). Some of the measured barriers count from H₂ dissolved in the oxide, which could move that first error by 0.1 eV (6%) either way. Those are all in Si, SiGe, SiC or SiO₂, and no other material's, passivant's or step's energy was checked. r²SCAN's anharmonic X–H stretches were on average 2.6% from 12 measured ones, some of them on free surfaces. That failed our check, as it did no better between like cases than predicting no change. Against 10 measured levels of dangling bonds at Si and SiC under SiO₂, HSE06 was 0.58 eV off on average (28% of the gap). That failed our check, as it did no better between like cases than predicting no change. On Si its +1/0 levels were on average 0.31 eV too low (28%), and its 0/−1 levels 0.13 eV too high (12%). On SiC those of a C adatom over a second-layer C, which may not be the measured centre, were 2.01 eV too high (62%). On the hollow site, which was tried afterwards, its +1/0 level was 0.43 eV too low (13%), and its 0/−1 level 0.92 eV too high (28%). Against 46 measured levels of main-group defects in bulk crystals, placed in the middle of such stacks' channels, HSE06 gave a value for 43, and was 0.13 eV off on average (7% of the gap). That missed our marks, but beat predicting no change between like cases. Against 24 measured levels of transition metals placed likewise, HSE06 was 0.18 eV off on average (13% of the gap). That passed our check. Against 9 measured levels in insulators, which are less surely assigned, HSE06 gave a value for 7, and was 0.54 eV off on average (8% of the insulator's calculated gap), mostly too low. That missed our marks, but beat predicting no change between like cases. Against 36 measured valence offsets at insulators, HSE06 was 0.73 eV off on average (36% of their size), mostly too low. That missed our marks, but beat predicting no change between like cases. HSE06's isotropic hyperfine couplings were a median of 22% from 9 measured ones. That missed our marks, but beat predicting no change between like cases."], "members": [{"member": "H", "note": "At mid-gap HSE06 has the charge +1 when bare, and −1 with the passivant. In HSE06's charge +3 the passivant has left the defect's own atoms, and bonds to N150. In HSE06's charge +2 the passivant has left the defect's own atoms, and bonds to N160. In HSE06's charge +1 the passivant has left the defect's own atoms, and bonds to N160. Bare: In r²SCAN charge −3 lies 0.59 eV lower, by its relaxation alone, once the defect has moved to a site nearby, which isn't counted here. Bare: In r²SCAN charge −4 lies 0.86 eV lower, by its relaxation alone, once the defect has moved to a site nearby, which isn't counted here. Bare: In HSE06's charge +2, +1 and 0 a neighbouring C has moved into the vacant site and left its own, which makes another defect. So a level between such a charge and another joins two different defects. Bare: In HSE06 these atoms have left their sites in the clean stack, by up to 3.1 Å: in charge +1 and 0, N152. The energies and levels of such a charge include that rearrangement. With the passivant: In HSE06's charge +3, +2 and +1 a neighbouring C has moved into the vacant site and left its own, which makes another defect. So a level between such a charge and another joins two different defects. With the passivant: In HSE06 these atoms have left their sites in the clean stack, by up to 3.1 Å: in charge +2 and +1, N152. The energies and levels of such a charge include that rearrangement. With the passivant: In charge +1 the atoms ended in different forms in HSE06 and r²SCAN, so part of their difference is one of structure. With the passivant: In HSE06's charge +3 the defect's rebonding has left Si109 short of a bond, about 3 Å away and 5.4 Å into the 4H-SiC from interface 1, 4H-SiC(11-20) under nitrided SiO₂. In HSE06's charge +3 the defect's rebonding has left Si119 short of a bond, about 3 Å away and 3.8 Å into the 4H-SiC from interface 1, 4H-SiC(11-20) under nitrided SiO₂. In HSE06's charge +3 the defect's rebonding has left Si127 short of a bond, about 3 Å away and 3.8 Å into the 4H-SiC from interface 1, 4H-SiC(11-20) under nitrided SiO₂. A carrier on such an atom counts as staying at the defect, but the place given and the model of the images don't follow it there. ", "HSE06": -1.11, "HISS": -1.44, "r²SCAN": -1.6}, {"member": "2 H", "note": "At mid-gap HSE06 has the charge +1 when bare, and −1 with the passivant. In HSE06's charge +4 the passivant has left the defect's own atoms, and bonds to N150 and N160. In HSE06's charge +3 the passivant has left the defect's own atoms, and bonds to N150 and N160. Bare: In r²SCAN charge −3 lies 0.59 eV lower, by its relaxation alone, once the defect has moved to a site nearby, which isn't counted here. Bare: In r²SCAN charge −4 lies 0.86 eV lower, by its relaxation alone, once the defect has moved to a site nearby, which isn't counted here. Bare: In HSE06's charge +2, +1 and 0 a neighbouring C has moved into the vacant site and left its own, which makes another defect. So a level between such a charge and another joins two different defects. Bare: In HSE06 these atoms have left their sites in the clean stack, by up to 3.1 Å: in charge +1 and 0, N152. The energies and levels of such a charge include that rearrangement. With the passivant: In HSE06's charge +4, +3 and +2 a neighbouring C has moved into the vacant site and left its own, which makes another defect. So a level between such a charge and another joins two different defects. With the passivant: In HSE06 these atoms have left their sites in the clean stack, by up to 3.0 Å: in charge +4 and +3, C120; in charge +2, N152. The energies and levels of such a charge include that rearrangement. With the passivant: In charge +3 the atoms ended in different forms in HSE06 and r²SCAN, so part of their difference is one of structure. With the passivant: In HSE06's charge +4 and +3 the defect's rebonding has left Si109 short of a bond, about 3 Å away and 5.4 Å into the 4H-SiC from interface 1, 4H-SiC(11-20) under nitrided SiO₂. In HSE06's charge +4 and +3 the defect's rebonding has left Si119 short of a bond, about 3 Å away and 3.8 Å into the 4H-SiC from interface 1, 4H-SiC(11-20) under nitrided SiO₂. In HSE06's charge +4 and +3 the defect's rebonding has left Si127 short of a bond, about 3 Å away and 3.8 Å into the 4H-SiC from interface 1, 4H-SiC(11-20) under nitrided SiO₂. A carrier on such an atom counts as staying at the defect, but the place given and the model of the images don't follow it there. ", "HSE06": -3.03, "HISS": -3.51, "r²SCAN": -3.38}, {"member": "3 H", "note": "At mid-gap HSE06 has the charge +1 when bare, and 0 with the passivant. Bare: In r²SCAN charge −3 lies 0.59 eV lower, by its relaxation alone, once the defect has moved to a site nearby, which isn't counted here. Bare: In r²SCAN charge −4 lies 0.86 eV lower, by its relaxation alone, once the defect has moved to a site nearby, which isn't counted here. Bare: In HSE06's charge +2, +1 and 0 a neighbouring C has moved into the vacant site and left its own, which makes another defect. So a level between such a charge and another joins two different defects. Bare: In HSE06 these atoms have left their sites in the clean stack, by up to 3.1 Å: in charge +1 and 0, N152. The energies and levels of such a charge include that rearrangement. With the passivant: In HSE06's charge +3 and +2 a neighbouring C has moved into the vacant site and left its own, which makes another defect. So a level between such a charge and another joins two different defects. With the passivant: In HSE06 these atoms have left their sites in the clean stack, by up to 3.1 Å: in charge +3 and +2, N152. The energies and levels of such a charge include that rearrangement.", "HSE06": -4.86, "HISS": -5.46, "r²SCAN": -5.01}, {"member": "4 H", "note": "At mid-gap HSE06 has the charge +1 when bare, and 0 with the passivant. Bare: In r²SCAN charge −3 lies 0.59 eV lower, by its relaxation alone, once the defect has moved to a site nearby, which isn't counted here. Bare: In r²SCAN charge −4 lies 0.86 eV lower, by its relaxation alone, once the defect has moved to a site nearby, which isn't counted here. Bare: In HSE06's charge +2, +1 and 0 a neighbouring C has moved into the vacant site and left its own, which makes another defect. So a level between such a charge and another joins two different defects. Bare: In HSE06 these atoms have left their sites in the clean stack, by up to 3.1 Å: in charge +1 and 0, N152. The energies and levels of such a charge include that rearrangement.", "HSE06": -6.59, "HISS": -7.23, "r²SCAN": -6.56}], "agreement": {"margin": 0.05, "all methods": {"on_each_member's_sign": {"agree": 4, "disagree": 0}, "on_each_pair's_order": {"agree": 6, "disagree": 0}}, "HISS against HSE06": {"on_each_member's_sign": {"agree": 4, "disagree": 0}, "on_each_pair's_order": {"agree": 6, "disagree": 0}, "mean_difference": -0.512, "mean_absolute_difference_as_percent_of_the_mean_size": 13.1, "mean_absolute_difference_in_changes_between_members_as_percent_of_their_mean_size": 5.7}, "r²SCAN against HSE06": {"on_each_member's_sign": {"agree": 4, "disagree": 0}, "on_each_pair's_order": {"agree": 6, "disagree": 0}, "mean_difference": -0.24, "mean_absolute_difference_as_percent_of_the_mean_size": 6.5, "mean_absolute_difference_in_changes_between_members_as_percent_of_their_mean_size": 9.6}}}, {"quantity": "the level +3/+2 with the passivant, in eV over the valence edge of 4H-SiC", "methods_and_checks": ["Plane-wave PAW DFT, with waves that fade out about a cutoff of 510 eV and end at 561, the one k-point (¼, ¼, ¼) and 0.01 eV of Gaussian smearing. The meta-GGA r²SCAN and the screened hybrid HSE06 each relaxed all the atoms, at a fixed lattice. The learned potential PET-MAD proposed the forms. Each defect is in its lowest held charge, and a group such as OH is whole unless a note says otherwise. A layer's band edges are calculated apart, in the same functional on a k-mesh, and lined up by the potential at its inner atoms. They are the bulk material's, and lack a thin layer's confinement, though a monolayer's are those of the lone sheet. A crystal's have r²SCAN's shift from spin–orbit coupling, which nothing else has, and a glass's lie in the tails of its bands. Against 10 measured activation energies of H₂'s reaction with dangling bonds and of the H's loss, with zero-point terms, HSE06 was 0.35 eV off on average (16% of their size). That missed our marks, but beat predicting no change between like cases. The others' mean misses were: HISS 0.36 eV (17%), r²SCAN 0.39 eV (18%). At the Si and Ge of a channel, its barriers counted from H₂ in the gas were on average 0.33 eV too low (21%), and its energies to free an H atom 0.48 eV too high (18%). Some of the measured barriers count from H₂ dissolved in the oxide, which could move that first error by 0.1 eV (6%) either way. Those are all in Si, SiGe, SiC or SiO₂, and no other material's, passivant's or step's energy was checked. r²SCAN's anharmonic X–H stretches were on average 2.6% from 12 measured ones, some of them on free surfaces. That failed our check, as it did no better between like cases than predicting no change. Against 10 measured levels of dangling bonds at Si and SiC under SiO₂, HSE06 was 0.58 eV off on average (28% of the gap). That failed our check, as it did no better between like cases than predicting no change. On Si its +1/0 levels were on average 0.31 eV too low (28%), and its 0/−1 levels 0.13 eV too high (12%). On SiC those of a C adatom over a second-layer C, which may not be the measured centre, were 2.01 eV too high (62%). On the hollow site, which was tried afterwards, its +1/0 level was 0.43 eV too low (13%), and its 0/−1 level 0.92 eV too high (28%). Against 46 measured levels of main-group defects in bulk crystals, placed in the middle of such stacks' channels, HSE06 gave a value for 43, and was 0.13 eV off on average (7% of the gap). That missed our marks, but beat predicting no change between like cases. Against 24 measured levels of transition metals placed likewise, HSE06 was 0.18 eV off on average (13% of the gap). That passed our check. Against 9 measured levels in insulators, which are less surely assigned, HSE06 gave a value for 7, and was 0.54 eV off on average (8% of the insulator's calculated gap), mostly too low. That missed our marks, but beat predicting no change between like cases. Against 36 measured valence offsets at insulators, HSE06 was 0.73 eV off on average (36% of their size), mostly too low. That missed our marks, but beat predicting no change between like cases. HSE06's isotropic hyperfine couplings were a median of 22% from 9 measured ones. That missed our marks, but beat predicting no change between like cases."], "members": [{"member": "H", "note": "In HSE06's charge +3 the passivant has left the defect's own atoms, and bonds to N150. In HSE06's charge +2 the passivant has left the defect's own atoms, and bonds to N160. In HSE06's charge +1 the passivant has left the defect's own atoms, and bonds to N160. Bare: In r²SCAN charge −3 lies 0.59 eV lower, by its relaxation alone, once the defect has moved to a site nearby, which isn't counted here. Bare: In r²SCAN charge −4 lies 0.86 eV lower, by its relaxation alone, once the defect has moved to a site nearby, which isn't counted here. Bare: In HSE06's charge +2, +1 and 0 a neighbouring C has moved into the vacant site and left its own, which makes another defect. So a level between such a charge and another joins two different defects. Bare: In HSE06 these atoms have left their sites in the clean stack, by up to 3.1 Å: in charge +1 and 0, N152. The energies and levels of such a charge include that rearrangement. With the passivant: In HSE06's charge +3, +2 and +1 a neighbouring C has moved into the vacant site and left its own, which makes another defect. So a level between such a charge and another joins two different defects. With the passivant: In HSE06 these atoms have left their sites in the clean stack, by up to 3.1 Å: in charge +2 and +1, N152. The energies and levels of such a charge include that rearrangement. With the passivant: In charge +1 the atoms ended in different forms in HSE06 and r²SCAN, so part of their difference is one of structure. With the passivant: In HSE06's charge +3 the defect's rebonding has left Si109 short of a bond, about 3 Å away and 5.4 Å into the 4H-SiC from interface 1, 4H-SiC(11-20) under nitrided SiO₂. In HSE06's charge +3 the defect's rebonding has left Si119 short of a bond, about 3 Å away and 3.8 Å into the 4H-SiC from interface 1, 4H-SiC(11-20) under nitrided SiO₂. In HSE06's charge +3 the defect's rebonding has left Si127 short of a bond, about 3 Å away and 3.8 Å into the 4H-SiC from interface 1, 4H-SiC(11-20) under nitrided SiO₂. A carrier on such an atom counts as staying at the defect, but the place given and the model of the images don't follow it there. ", "HSE06": 0.84, "HISS": 0.93, "TASK": 0.16, "r²SCAN": 0.32}, {"member": "2 H", "note": "In HSE06 these two charges are never the lowest together. In HSE06's charge +4 the passivant has left the defect's own atoms, and bonds to N150 and N160. In HSE06's charge +3 the passivant has left the defect's own atoms, and bonds to N150 and N160. Bare: In r²SCAN charge −3 lies 0.59 eV lower, by its relaxation alone, once the defect has moved to a site nearby, which isn't counted here. Bare: In r²SCAN charge −4 lies 0.86 eV lower, by its relaxation alone, once the defect has moved to a site nearby, which isn't counted here. Bare: In HSE06's charge +2, +1 and 0 a neighbouring C has moved into the vacant site and left its own, which makes another defect. So a level between such a charge and another joins two different defects. Bare: In HSE06 these atoms have left their sites in the clean stack, by up to 3.1 Å: in charge +1 and 0, N152. The energies and levels of such a charge include that rearrangement. With the passivant: In HSE06's charge +4, +3 and +2 a neighbouring C has moved into the vacant site and left its own, which makes another defect. So a level between such a charge and another joins two different defects. With the passivant: In HSE06 these atoms have left their sites in the clean stack, by up to 3.0 Å: in charge +4 and +3, C120; in charge +2, N152. The energies and levels of such a charge include that rearrangement. With the passivant: In charge +3 the atoms ended in different forms in HSE06 and r²SCAN, so part of their difference is one of structure. With the passivant: In HSE06's charge +4 and +3 the defect's rebonding has left Si109 short of a bond, about 3 Å away and 5.4 Å into the 4H-SiC from interface 1, 4H-SiC(11-20) under nitrided SiO₂. In HSE06's charge +4 and +3 the defect's rebonding has left Si119 short of a bond, about 3 Å away and 3.8 Å into the 4H-SiC from interface 1, 4H-SiC(11-20) under nitrided SiO₂. In HSE06's charge +4 and +3 the defect's rebonding has left Si127 short of a bond, about 3 Å away and 3.8 Å into the 4H-SiC from interface 1, 4H-SiC(11-20) under nitrided SiO₂. A carrier on such an atom counts as staying at the defect, but the place given and the model of the images don't follow it there. ", "HSE06": -1.08, "HISS": -0.92, "TASK": -1.96, "r²SCAN": -1.48}, {"member": "3 H", "note": "In HSE06 these two charges are never the lowest together. Bare: In r²SCAN charge −3 lies 0.59 eV lower, by its relaxation alone, once the defect has moved to a site nearby, which isn't counted here. Bare: In r²SCAN charge −4 lies 0.86 eV lower, by its relaxation alone, once the defect has moved to a site nearby, which isn't counted here. Bare: In HSE06's charge +2, +1 and 0 a neighbouring C has moved into the vacant site and left its own, which makes another defect. So a level between such a charge and another joins two different defects. Bare: In HSE06 these atoms have left their sites in the clean stack, by up to 3.1 Å: in charge +1 and 0, N152. The energies and levels of such a charge include that rearrangement. With the passivant: In HSE06's charge +3 and +2 a neighbouring C has moved into the vacant site and left its own, which makes another defect. So a level between such a charge and another joins two different defects. With the passivant: In HSE06 these atoms have left their sites in the clean stack, by up to 3.1 Å: in charge +3 and +2, N152. The energies and levels of such a charge include that rearrangement.", "HSE06": 0.51, "HISS": 0.59, "TASK": 0.16, "r²SCAN": 0.15}], "agreement": {"margin": 0.05, "HISS against HSE06": {"on_each_member's_sign": {"agree": 3, "disagree": 0}, "on_each_pair's_order": {"agree": 3, "disagree": 0}, "mean_difference": 0.11, "mean_absolute_difference_as_percent_of_the_mean_size": 13.6, "mean_absolute_difference_in_changes_between_members_as_percent_of_their_mean_size": 4.2}, "TASK against HSE06": {"on_each_member's_sign": {"agree": 3, "disagree": 0}, "on_each_pair's_order": {"agree": 2, "disagree": 0, "too_close_to_tell": 1}, "mean_difference": -0.637, "mean_absolute_difference_as_percent_of_the_mean_size": 78.6, "mean_absolute_difference_in_changes_between_members_as_percent_of_their_mean_size": 27.6}, "r²SCAN against HSE06": {"on_each_member's_sign": {"agree": 3, "disagree": 0}, "on_each_pair's_order": {"agree": 3, "disagree": 0}, "mean_difference": -0.427, "mean_absolute_difference_as_percent_of_the_mean_size": 52.7, "mean_absolute_difference_in_changes_between_members_as_percent_of_their_mean_size": 8.3}}}, {"quantity": "the level +2/+1 with the passivant, in eV over the valence edge of 4H-SiC", "methods_and_checks": ["Plane-wave PAW DFT, with waves that fade out about a cutoff of 510 eV and end at 561, the one k-point (¼, ¼, ¼) and 0.01 eV of Gaussian smearing. The meta-GGA r²SCAN and the screened hybrid HSE06 each relaxed all the atoms, at a fixed lattice. The learned potential PET-MAD proposed the forms. Each defect is in its lowest held charge, and a group such as OH is whole unless a note says otherwise. A layer's band edges are calculated apart, in the same functional on a k-mesh, and lined up by the potential at its inner atoms. They are the bulk material's, and lack a thin layer's confinement, though a monolayer's are those of the lone sheet. A crystal's have r²SCAN's shift from spin–orbit coupling, which nothing else has, and a glass's lie in the tails of its bands. Against 10 measured activation energies of H₂'s reaction with dangling bonds and of the H's loss, with zero-point terms, HSE06 was 0.35 eV off on average (16% of their size). That missed our marks, but beat predicting no change between like cases. The others' mean misses were: HISS 0.36 eV (17%), r²SCAN 0.39 eV (18%). At the Si and Ge of a channel, its barriers counted from H₂ in the gas were on average 0.33 eV too low (21%), and its energies to free an H atom 0.48 eV too high (18%). Some of the measured barriers count from H₂ dissolved in the oxide, which could move that first error by 0.1 eV (6%) either way. Those are all in Si, SiGe, SiC or SiO₂, and no other material's, passivant's or step's energy was checked. r²SCAN's anharmonic X–H stretches were on average 2.6% from 12 measured ones, some of them on free surfaces. That failed our check, as it did no better between like cases than predicting no change. Against 10 measured levels of dangling bonds at Si and SiC under SiO₂, HSE06 was 0.58 eV off on average (28% of the gap). That failed our check, as it did no better between like cases than predicting no change. On Si its +1/0 levels were on average 0.31 eV too low (28%), and its 0/−1 levels 0.13 eV too high (12%). On SiC those of a C adatom over a second-layer C, which may not be the measured centre, were 2.01 eV too high (62%). On the hollow site, which was tried afterwards, its +1/0 level was 0.43 eV too low (13%), and its 0/−1 level 0.92 eV too high (28%). Against 46 measured levels of main-group defects in bulk crystals, placed in the middle of such stacks' channels, HSE06 gave a value for 43, and was 0.13 eV off on average (7% of the gap). That missed our marks, but beat predicting no change between like cases. Against 24 measured levels of transition metals placed likewise, HSE06 was 0.18 eV off on average (13% of the gap). That passed our check. Against 9 measured levels in insulators, which are less surely assigned, HSE06 gave a value for 7, and was 0.54 eV off on average (8% of the insulator's calculated gap), mostly too low. That missed our marks, but beat predicting no change between like cases. Against 36 measured valence offsets at insulators, HSE06 was 0.73 eV off on average (36% of their size), mostly too low. That missed our marks, but beat predicting no change between like cases. HSE06's isotropic hyperfine couplings were a median of 22% from 9 measured ones. That missed our marks, but beat predicting no change between like cases."], "members": [{"member": "H", "note": "In HSE06 these two charges are never the lowest together. In HSE06's charge +3 the passivant has left the defect's own atoms, and bonds to N150. In HSE06's charge +2 the passivant has left the defect's own atoms, and bonds to N160. In HSE06's charge +1 the passivant has left the defect's own atoms, and bonds to N160. Bare: In r²SCAN charge −3 lies 0.59 eV lower, by its relaxation alone, once the defect has moved to a site nearby, which isn't counted here. Bare: In r²SCAN charge −4 lies 0.86 eV lower, by its relaxation alone, once the defect has moved to a site nearby, which isn't counted here. Bare: In HSE06's charge +2, +1 and 0 a neighbouring C has moved into the vacant site and left its own, which makes another defect. So a level between such a charge and another joins two different defects. Bare: In HSE06 these atoms have left their sites in the clean stack, by up to 3.1 Å: in charge +1 and 0, N152. The energies and levels of such a charge include that rearrangement. With the passivant: In HSE06's charge +3, +2 and +1 a neighbouring C has moved into the vacant site and left its own, which makes another defect. So a level between such a charge and another joins two different defects. With the passivant: In HSE06 these atoms have left their sites in the clean stack, by up to 3.1 Å: in charge +2 and +1, N152. The energies and levels of such a charge include that rearrangement. With the passivant: In charge +1 the atoms ended in different forms in HSE06 and r²SCAN, so part of their difference is one of structure. With the passivant: In HSE06's charge +3 the defect's rebonding has left Si109 short of a bond, about 3 Å away and 5.4 Å into the 4H-SiC from interface 1, 4H-SiC(11-20) under nitrided SiO₂. In HSE06's charge +3 the defect's rebonding has left Si119 short of a bond, about 3 Å away and 3.8 Å into the 4H-SiC from interface 1, 4H-SiC(11-20) under nitrided SiO₂. In HSE06's charge +3 the defect's rebonding has left Si127 short of a bond, about 3 Å away and 3.8 Å into the 4H-SiC from interface 1, 4H-SiC(11-20) under nitrided SiO₂. A carrier on such an atom counts as staying at the defect, but the place given and the model of the images don't follow it there. ", "HSE06": 1.27, "HISS": 1.38, "TASK": 0.89, "r²SCAN": 0.88}, {"member": "2 H", "note": "In HSE06 these two charges are never the lowest together. In HSE06's charge +4 the passivant has left the defect's own atoms, and bonds to N150 and N160. In HSE06's charge +3 the passivant has left the defect's own atoms, and bonds to N150 and N160. Bare: In r²SCAN charge −3 lies 0.59 eV lower, by its relaxation alone, once the defect has moved to a site nearby, which isn't counted here. Bare: In r²SCAN charge −4 lies 0.86 eV lower, by its relaxation alone, once the defect has moved to a site nearby, which isn't counted here. Bare: In HSE06's charge +2, +1 and 0 a neighbouring C has moved into the vacant site and left its own, which makes another defect. So a level between such a charge and another joins two different defects. Bare: In HSE06 these atoms have left their sites in the clean stack, by up to 3.1 Å: in charge +1 and 0, N152. The energies and levels of such a charge include that rearrangement. With the passivant: In HSE06's charge +4, +3 and +2 a neighbouring C has moved into the vacant site and left its own, which makes another defect. So a level between such a charge and another joins two different defects. With the passivant: In HSE06 these atoms have left their sites in the clean stack, by up to 3.0 Å: in charge +4 and +3, C120; in charge +2, N152. The energies and levels of such a charge include that rearrangement. With the passivant: In charge +3 the atoms ended in different forms in HSE06 and r²SCAN, so part of their difference is one of structure. With the passivant: In HSE06's charge +4 and +3 the defect's rebonding has left Si109 short of a bond, about 3 Å away and 5.4 Å into the 4H-SiC from interface 1, 4H-SiC(11-20) under nitrided SiO₂. In HSE06's charge +4 and +3 the defect's rebonding has left Si119 short of a bond, about 3 Å away and 3.8 Å into the 4H-SiC from interface 1, 4H-SiC(11-20) under nitrided SiO₂. In HSE06's charge +4 and +3 the defect's rebonding has left Si127 short of a bond, about 3 Å away and 3.8 Å into the 4H-SiC from interface 1, 4H-SiC(11-20) under nitrided SiO₂. A carrier on such an atom counts as staying at the defect, but the place given and the model of the images don't follow it there. ", "HSE06": 0.93, "HISS": 0.81, "TASK": 0.22, "r²SCAN": 0.47}, {"member": "3 H", "note": "In HSE06 these two charges are never the lowest together. Bare: In r²SCAN charge −3 lies 0.59 eV lower, by its relaxation alone, once the defect has moved to a site nearby, which isn't counted here. Bare: In r²SCAN charge −4 lies 0.86 eV lower, by its relaxation alone, once the defect has moved to a site nearby, which isn't counted here. Bare: In HSE06's charge +2, +1 and 0 a neighbouring C has moved into the vacant site and left its own, which makes another defect. So a level between such a charge and another joins two different defects. Bare: In HSE06 these atoms have left their sites in the clean stack, by up to 3.1 Å: in charge +1 and 0, N152. The energies and levels of such a charge include that rearrangement. With the passivant: In HSE06's charge +3 and +2 a neighbouring C has moved into the vacant site and left its own, which makes another defect. So a level between such a charge and another joins two different defects. With the passivant: In HSE06 these atoms have left their sites in the clean stack, by up to 3.1 Å: in charge +3 and +2, N152. The energies and levels of such a charge include that rearrangement.", "HSE06": -1.18, "HISS": -1.19, "TASK": -2.06, "r²SCAN": -1.6}, {"member": "4 H", "note": "In HSE06 these two charges are never the lowest together. Bare: In r²SCAN charge −3 lies 0.59 eV lower, by its relaxation alone, once the defect has moved to a site nearby, which isn't counted here. Bare: In r²SCAN charge −4 lies 0.86 eV lower, by its relaxation alone, once the defect has moved to a site nearby, which isn't counted here. Bare: In HSE06's charge +2, +1 and 0 a neighbouring C has moved into the vacant site and left its own, which makes another defect. So a level between such a charge and another joins two different defects. Bare: In HSE06 these atoms have left their sites in the clean stack, by up to 3.1 Å: in charge +1 and 0, N152. The energies and levels of such a charge include that rearrangement.", "HSE06": -0.05, "HISS": 0.1, "TASK": -0.73, "r²SCAN": -0.62}], "agreement": {"margin": 0.05, "HISS against HSE06": {"on_each_member's_sign": {"agree": 3, "disagree": 0, "too_close_to_tell": 1}, "on_each_pair's_order": {"agree": 6, "disagree": 0}, "mean_difference": 0.0325, "mean_absolute_difference_as_percent_of_the_mean_size": 11.4, "mean_absolute_difference_in_changes_between_members_as_percent_of_their_mean_size": 11.2}, "TASK against HSE06": {"on_each_member's_sign": {"agree": 3, "disagree": 0, "too_close_to_tell": 1}, "on_each_pair's_order": {"agree": 6, "disagree": 0}, "mean_difference": -0.663, "mean_absolute_difference_as_percent_of_the_mean_size": 77.3, "mean_absolute_difference_in_changes_between_members_as_percent_of_their_mean_size": 18.4}, "r²SCAN against HSE06": {"on_each_member's_sign": {"agree": 3, "disagree": 0, "too_close_to_tell": 1}, "on_each_pair's_order": {"agree": 6, "disagree": 0}, "mean_difference": -0.46, "mean_absolute_difference_as_percent_of_the_mean_size": 53.6, "mean_absolute_difference_in_changes_between_members_as_percent_of_their_mean_size": 7.0}}}, {"quantity": "the level +2/0 with the passivant, in eV over the valence edge of 4H-SiC", "methods_and_checks": ["Plane-wave PAW DFT, with waves that fade out about a cutoff of 510 eV and end at 561, the one k-point (¼, ¼, ¼) and 0.01 eV of Gaussian smearing. The meta-GGA r²SCAN and the screened hybrid HSE06 each relaxed all the atoms, at a fixed lattice. The learned potential PET-MAD proposed the forms. Each defect is in its lowest held charge, and a group such as OH is whole unless a note says otherwise. A layer's band edges are calculated apart, in the same functional on a k-mesh, and lined up by the potential at its inner atoms. They are the bulk material's, and lack a thin layer's confinement, though a monolayer's are those of the lone sheet. A crystal's have r²SCAN's shift from spin–orbit coupling, which nothing else has, and a glass's lie in the tails of its bands. Against 10 measured activation energies of H₂'s reaction with dangling bonds and of the H's loss, with zero-point terms, HSE06 was 0.35 eV off on average (16% of their size). That missed our marks, but beat predicting no change between like cases. The others' mean misses were: HISS 0.36 eV (17%), r²SCAN 0.39 eV (18%). At the Si and Ge of a channel, its barriers counted from H₂ in the gas were on average 0.33 eV too low (21%), and its energies to free an H atom 0.48 eV too high (18%). Some of the measured barriers count from H₂ dissolved in the oxide, which could move that first error by 0.1 eV (6%) either way. Those are all in Si, SiGe, SiC or SiO₂, and no other material's, passivant's or step's energy was checked. r²SCAN's anharmonic X–H stretches were on average 2.6% from 12 measured ones, some of them on free surfaces. That failed our check, as it did no better between like cases than predicting no change. Against 10 measured levels of dangling bonds at Si and SiC under SiO₂, HSE06 was 0.58 eV off on average (28% of the gap). That failed our check, as it did no better between like cases than predicting no change. On Si its +1/0 levels were on average 0.31 eV too low (28%), and its 0/−1 levels 0.13 eV too high (12%). On SiC those of a C adatom over a second-layer C, which may not be the measured centre, were 2.01 eV too high (62%). On the hollow site, which was tried afterwards, its +1/0 level was 0.43 eV too low (13%), and its 0/−1 level 0.92 eV too high (28%). Against 46 measured levels of main-group defects in bulk crystals, placed in the middle of such stacks' channels, HSE06 gave a value for 43, and was 0.13 eV off on average (7% of the gap). That missed our marks, but beat predicting no change between like cases. Against 24 measured levels of transition metals placed likewise, HSE06 was 0.18 eV off on average (13% of the gap). That passed our check. Against 9 measured levels in insulators, which are less surely assigned, HSE06 gave a value for 7, and was 0.54 eV off on average (8% of the insulator's calculated gap), mostly too low. That missed our marks, but beat predicting no change between like cases. Against 36 measured valence offsets at insulators, HSE06 was 0.73 eV off on average (36% of their size), mostly too low. That missed our marks, but beat predicting no change between like cases. HSE06's isotropic hyperfine couplings were a median of 22% from 9 measured ones. That missed our marks, but beat predicting no change between like cases."], "members": [{"member": "H", "note": "In HSE06's charge +3 the passivant has left the defect's own atoms, and bonds to N150. In HSE06's charge +2 the passivant has left the defect's own atoms, and bonds to N160. In HSE06's charge +1 the passivant has left the defect's own atoms, and bonds to N160. Bare: In r²SCAN charge −3 lies 0.59 eV lower, by its relaxation alone, once the defect has moved to a site nearby, which isn't counted here. Bare: In r²SCAN charge −4 lies 0.86 eV lower, by its relaxation alone, once the defect has moved to a site nearby, which isn't counted here. Bare: In HSE06's charge +2, +1 and 0 a neighbouring C has moved into the vacant site and left its own, which makes another defect. So a level between such a charge and another joins two different defects. Bare: In HSE06 these atoms have left their sites in the clean stack, by up to 3.1 Å: in charge +1 and 0, N152. The energies and levels of such a charge include that rearrangement. With the passivant: In HSE06's charge +3, +2 and +1 a neighbouring C has moved into the vacant site and left its own, which makes another defect. So a level between such a charge and another joins two different defects. With the passivant: In HSE06 these atoms have left their sites in the clean stack, by up to 3.1 Å: in charge +2 and +1, N152. The energies and levels of such a charge include that rearrangement. With the passivant: In charge +1 the atoms ended in different forms in HSE06 and r²SCAN, so part of their difference is one of structure. With the passivant: In HSE06's charge +3 the defect's rebonding has left Si109 short of a bond, about 3 Å away and 5.4 Å into the 4H-SiC from interface 1, 4H-SiC(11-20) under nitrided SiO₂. In HSE06's charge +3 the defect's rebonding has left Si119 short of a bond, about 3 Å away and 3.8 Å into the 4H-SiC from interface 1, 4H-SiC(11-20) under nitrided SiO₂. In HSE06's charge +3 the defect's rebonding has left Si127 short of a bond, about 3 Å away and 3.8 Å into the 4H-SiC from interface 1, 4H-SiC(11-20) under nitrided SiO₂. A carrier on such an atom counts as staying at the defect, but the place given and the model of the images don't follow it there. ", "HSE06": 0.94, "HISS": 0.98, "TASK": 0.29, "r²SCAN": 0.4}, {"member": "2 H", "note": "In HSE06's charge +4 the passivant has left the defect's own atoms, and bonds to N150 and N160. In HSE06's charge +3 the passivant has left the defect's own atoms, and bonds to N150 and N160. Bare: In r²SCAN charge −3 lies 0.59 eV lower, by its relaxation alone, once the defect has moved to a site nearby, which isn't counted here. Bare: In r²SCAN charge −4 lies 0.86 eV lower, by its relaxation alone, once the defect has moved to a site nearby, which isn't counted here. Bare: In HSE06's charge +2, +1 and 0 a neighbouring C has moved into the vacant site and left its own, which makes another defect. So a level between such a charge and another joins two different defects. Bare: In HSE06 these atoms have left their sites in the clean stack, by up to 3.1 Å: in charge +1 and 0, N152. The energies and levels of such a charge include that rearrangement. With the passivant: In HSE06's charge +4, +3 and +2 a neighbouring C has moved into the vacant site and left its own, which makes another defect. So a level between such a charge and another joins two different defects. With the passivant: In HSE06 these atoms have left their sites in the clean stack, by up to 3.0 Å: in charge +4 and +3, C120; in charge +2, N152. The energies and levels of such a charge include that rearrangement. With the passivant: In charge +3 the atoms ended in different forms in HSE06 and r²SCAN, so part of their difference is one of structure. With the passivant: In HSE06's charge +4 and +3 the defect's rebonding has left Si109 short of a bond, about 3 Å away and 5.4 Å into the 4H-SiC from interface 1, 4H-SiC(11-20) under nitrided SiO₂. In HSE06's charge +4 and +3 the defect's rebonding has left Si119 short of a bond, about 3 Å away and 3.8 Å into the 4H-SiC from interface 1, 4H-SiC(11-20) under nitrided SiO₂. In HSE06's charge +4 and +3 the defect's rebonding has left Si127 short of a bond, about 3 Å away and 3.8 Å into the 4H-SiC from interface 1, 4H-SiC(11-20) under nitrided SiO₂. A carrier on such an atom counts as staying at the defect, but the place given and the model of the images don't follow it there. ", "HSE06": 0.74, "HISS": 0.76, "TASK": 0.04, "r²SCAN": 0.21}, {"member": "4 H", "note": "Bare: In r²SCAN charge −3 lies 0.59 eV lower, by its relaxation alone, once the defect has moved to a site nearby, which isn't counted here. Bare: In r²SCAN charge −4 lies 0.86 eV lower, by its relaxation alone, once the defect has moved to a site nearby, which isn't counted here. Bare: In HSE06's charge +2, +1 and 0 a neighbouring C has moved into the vacant site and left its own, which makes another defect. So a level between such a charge and another joins two different defects. Bare: In HSE06 these atoms have left their sites in the clean stack, by up to 3.1 Å: in charge +1 and 0, N152. The energies and levels of such a charge include that rearrangement.", "HSE06": -0.28, "HISS": -0.1, "TASK": -0.84, "r²SCAN": -0.73}], "agreement": {"margin": 0.05, "HISS against HSE06": {"on_each_member's_sign": {"agree": 3, "disagree": 0}, "on_each_pair's_order": {"agree": 3, "disagree": 0}, "mean_difference": 0.08, "mean_absolute_difference_as_percent_of_the_mean_size": 12.2, "mean_absolute_difference_in_changes_between_members_as_percent_of_their_mean_size": 13.1}, "TASK against HSE06": {"on_each_member's_sign": {"agree": 2, "disagree": 0, "too_close_to_tell": 1}, "on_each_pair's_order": {"agree": 3, "disagree": 0}, "mean_difference": -0.637, "mean_absolute_difference_as_percent_of_the_mean_size": 97.4, "mean_absolute_difference_in_changes_between_members_as_percent_of_their_mean_size": 11.5}, "r²SCAN against HSE06": {"on_each_member's_sign": {"agree": 3, "disagree": 0}, "on_each_pair's_order": {"agree": 3, "disagree": 0}, "mean_difference": -0.507, "mean_absolute_difference_as_percent_of_the_mean_size": 77.6, "mean_absolute_difference_in_changes_between_members_as_percent_of_their_mean_size": 7.4}}}, {"quantity": "the level +1/0 with the passivant, in eV over the valence edge of 4H-SiC", "methods_and_checks": ["Plane-wave PAW DFT, with waves that fade out about a cutoff of 510 eV and end at 561, the one k-point (¼, ¼, ¼) and 0.01 eV of Gaussian smearing. The meta-GGA r²SCAN and the screened hybrid HSE06 each relaxed all the atoms, at a fixed lattice. The learned potential PET-MAD proposed the forms. Each defect is in its lowest held charge, and a group such as OH is whole unless a note says otherwise. A layer's band edges are calculated apart, in the same functional on a k-mesh, and lined up by the potential at its inner atoms. They are the bulk material's, and lack a thin layer's confinement, though a monolayer's are those of the lone sheet. A crystal's have r²SCAN's shift from spin–orbit coupling, which nothing else has, and a glass's lie in the tails of its bands. Against 10 measured activation energies of H₂'s reaction with dangling bonds and of the H's loss, with zero-point terms, HSE06 was 0.35 eV off on average (16% of their size). That missed our marks, but beat predicting no change between like cases. The others' mean misses were: HISS 0.36 eV (17%), r²SCAN 0.39 eV (18%). At the Si and Ge of a channel, its barriers counted from H₂ in the gas were on average 0.33 eV too low (21%), and its energies to free an H atom 0.48 eV too high (18%). Some of the measured barriers count from H₂ dissolved in the oxide, which could move that first error by 0.1 eV (6%) either way. Those are all in Si, SiGe, SiC or SiO₂, and no other material's, passivant's or step's energy was checked. r²SCAN's anharmonic X–H stretches were on average 2.6% from 12 measured ones, some of them on free surfaces. That failed our check, as it did no better between like cases than predicting no change. Against 10 measured levels of dangling bonds at Si and SiC under SiO₂, HSE06 was 0.58 eV off on average (28% of the gap). That failed our check, as it did no better between like cases than predicting no change. On Si its +1/0 levels were on average 0.31 eV too low (28%), and its 0/−1 levels 0.13 eV too high (12%). On SiC those of a C adatom over a second-layer C, which may not be the measured centre, were 2.01 eV too high (62%). On the hollow site, which was tried afterwards, its +1/0 level was 0.43 eV too low (13%), and its 0/−1 level 0.92 eV too high (28%). Against 46 measured levels of main-group defects in bulk crystals, placed in the middle of such stacks' channels, HSE06 gave a value for 43, and was 0.13 eV off on average (7% of the gap). That missed our marks, but beat predicting no change between like cases. Against 24 measured levels of transition metals placed likewise, HSE06 was 0.18 eV off on average (13% of the gap). That passed our check. Against 9 measured levels in insulators, which are less surely assigned, HSE06 gave a value for 7, and was 0.54 eV off on average (8% of the insulator's calculated gap), mostly too low. That missed our marks, but beat predicting no change between like cases. Against 36 measured valence offsets at insulators, HSE06 was 0.73 eV off on average (36% of their size), mostly too low. That missed our marks, but beat predicting no change between like cases. HSE06's isotropic hyperfine couplings were a median of 22% from 9 measured ones. That missed our marks, but beat predicting no change between like cases."], "members": [{"member": "H", "note": "In HSE06 these two charges are never the lowest together. In HSE06's charge +3 the passivant has left the defect's own atoms, and bonds to N150. In HSE06's charge +2 the passivant has left the defect's own atoms, and bonds to N160. In HSE06's charge +1 the passivant has left the defect's own atoms, and bonds to N160. Bare: In r²SCAN charge −3 lies 0.59 eV lower, by its relaxation alone, once the defect has moved to a site nearby, which isn't counted here. Bare: In r²SCAN charge −4 lies 0.86 eV lower, by its relaxation alone, once the defect has moved to a site nearby, which isn't counted here. Bare: In HSE06's charge +2, +1 and 0 a neighbouring C has moved into the vacant site and left its own, which makes another defect. So a level between such a charge and another joins two different defects. Bare: In HSE06 these atoms have left their sites in the clean stack, by up to 3.1 Å: in charge +1 and 0, N152. The energies and levels of such a charge include that rearrangement. With the passivant: In HSE06's charge +3, +2 and +1 a neighbouring C has moved into the vacant site and left its own, which makes another defect. So a level between such a charge and another joins two different defects. With the passivant: In HSE06 these atoms have left their sites in the clean stack, by up to 3.1 Å: in charge +2 and +1, N152. The energies and levels of such a charge include that rearrangement. With the passivant: In charge +1 the atoms ended in different forms in HSE06 and r²SCAN, so part of their difference is one of structure. With the passivant: In HSE06's charge +3 the defect's rebonding has left Si109 short of a bond, about 3 Å away and 5.4 Å into the 4H-SiC from interface 1, 4H-SiC(11-20) under nitrided SiO₂. In HSE06's charge +3 the defect's rebonding has left Si119 short of a bond, about 3 Å away and 3.8 Å into the 4H-SiC from interface 1, 4H-SiC(11-20) under nitrided SiO₂. In HSE06's charge +3 the defect's rebonding has left Si127 short of a bond, about 3 Å away and 3.8 Å into the 4H-SiC from interface 1, 4H-SiC(11-20) under nitrided SiO₂. A carrier on such an atom counts as staying at the defect, but the place given and the model of the images don't follow it there. ", "HSE06": 0.61, "HISS": 0.57, "TASK": -0.31, "r²SCAN": -0.09}, {"member": "2 H", "note": "In HSE06 these two charges are never the lowest together. In HSE06's charge +4 the passivant has left the defect's own atoms, and bonds to N150 and N160. In HSE06's charge +3 the passivant has left the defect's own atoms, and bonds to N150 and N160. Bare: In r²SCAN charge −3 lies 0.59 eV lower, by its relaxation alone, once the defect has moved to a site nearby, which isn't counted here. Bare: In r²SCAN charge −4 lies 0.86 eV lower, by its relaxation alone, once the defect has moved to a site nearby, which isn't counted here. Bare: In HSE06's charge +2, +1 and 0 a neighbouring C has moved into the vacant site and left its own, which makes another defect. So a level between such a charge and another joins two different defects. Bare: In HSE06 these atoms have left their sites in the clean stack, by up to 3.1 Å: in charge +1 and 0, N152. The energies and levels of such a charge include that rearrangement. With the passivant: In HSE06's charge +4, +3 and +2 a neighbouring C has moved into the vacant site and left its own, which makes another defect. So a level between such a charge and another joins two different defects. With the passivant: In HSE06 these atoms have left their sites in the clean stack, by up to 3.0 Å: in charge +4 and +3, C120; in charge +2, N152. The energies and levels of such a charge include that rearrangement. With the passivant: In charge +3 the atoms ended in different forms in HSE06 and r²SCAN, so part of their difference is one of structure. With the passivant: In HSE06's charge +4 and +3 the defect's rebonding has left Si109 short of a bond, about 3 Å away and 5.4 Å into the 4H-SiC from interface 1, 4H-SiC(11-20) under nitrided SiO₂. In HSE06's charge +4 and +3 the defect's rebonding has left Si119 short of a bond, about 3 Å away and 3.8 Å into the 4H-SiC from interface 1, 4H-SiC(11-20) under nitrided SiO₂. In HSE06's charge +4 and +3 the defect's rebonding has left Si127 short of a bond, about 3 Å away and 3.8 Å into the 4H-SiC from interface 1, 4H-SiC(11-20) under nitrided SiO₂. A carrier on such an atom counts as staying at the defect, but the place given and the model of the images don't follow it there. ", "HSE06": 0.54, "HISS": 0.71, "TASK": -0.13, "r²SCAN": -0.05}, {"member": "3 H", "note": "Bare: In r²SCAN charge −3 lies 0.59 eV lower, by its relaxation alone, once the defect has moved to a site nearby, which isn't counted here. Bare: In r²SCAN charge −4 lies 0.86 eV lower, by its relaxation alone, once the defect has moved to a site nearby, which isn't counted here. Bare: In HSE06's charge +2, +1 and 0 a neighbouring C has moved into the vacant site and left its own, which makes another defect. So a level between such a charge and another joins two different defects. Bare: In HSE06 these atoms have left their sites in the clean stack, by up to 3.1 Å: in charge +1 and 0, N152. The energies and levels of such a charge include that rearrangement. With the passivant: In HSE06's charge +3 and +2 a neighbouring C has moved into the vacant site and left its own, which makes another defect. So a level between such a charge and another joins two different defects. With the passivant: In HSE06 these atoms have left their sites in the clean stack, by up to 3.1 Å: in charge +3 and +2, N152. The energies and levels of such a charge include that rearrangement.", "HSE06": 0.54, "HISS": 0.69, "TASK": -0.11, "r²SCAN": -0.05}, {"member": "4 H", "note": "In HSE06 these two charges are never the lowest together. Bare: In r²SCAN charge −3 lies 0.59 eV lower, by its relaxation alone, once the defect has moved to a site nearby, which isn't counted here. Bare: In r²SCAN charge −4 lies 0.86 eV lower, by its relaxation alone, once the defect has moved to a site nearby, which isn't counted here. Bare: In HSE06's charge +2, +1 and 0 a neighbouring C has moved into the vacant site and left its own, which makes another defect. So a level between such a charge and another joins two different defects. Bare: In HSE06 these atoms have left their sites in the clean stack, by up to 3.1 Å: in charge +1 and 0, N152. The energies and levels of such a charge include that rearrangement.", "HSE06": -0.51, "HISS": -0.29, "TASK": -0.94, "r²SCAN": -0.84}], "agreement": {"margin": 0.05, "HISS against HSE06": {"on_each_member's_sign": {"agree": 4, "disagree": 0}, "on_each_pair's_order": {"agree": 3, "disagree": 2, "too_close_to_tell": 1}, "mean_difference": 0.125, "mean_absolute_difference_as_percent_of_the_mean_size": 26.4, "mean_absolute_difference_in_changes_between_members_as_percent_of_their_mean_size": 23.8}, "TASK against HSE06": {"on_each_member's_sign": {"agree": 1, "disagree": 3}, "on_each_pair's_order": {"agree": 3, "disagree": 2, "too_close_to_tell": 1}, "mean_difference": -0.667, "mean_absolute_difference_as_percent_of_the_mean_size": 121.4, "mean_absolute_difference_in_changes_between_members_as_percent_of_their_mean_size": 44.3}, "r²SCAN against HSE06": {"on_each_member's_sign": {"agree": 1, "disagree": 1, "too_close_to_tell": 2}, "on_each_pair's_order": {"agree": 3, "disagree": 0, "too_close_to_tell": 3}, "mean_difference": -0.552, "mean_absolute_difference_as_percent_of_the_mean_size": 100.5, "mean_absolute_difference_in_changes_between_members_as_percent_of_their_mean_size": 33.0}}}, {"quantity": "the level 0/−1 with the passivant, in eV over the valence edge of 4H-SiC", "methods_and_checks": ["Plane-wave PAW DFT, with waves that fade out about a cutoff of 510 eV and end at 561, the one k-point (¼, ¼, ¼) and 0.01 eV of Gaussian smearing. The meta-GGA r²SCAN and the screened hybrid HSE06 each relaxed all the atoms, at a fixed lattice. The learned potential PET-MAD proposed the forms. Each defect is in its lowest held charge, and a group such as OH is whole unless a note says otherwise. A layer's band edges are calculated apart, in the same functional on a k-mesh, and lined up by the potential at its inner atoms. They are the bulk material's, and lack a thin layer's confinement, though a monolayer's are those of the lone sheet. A crystal's have r²SCAN's shift from spin–orbit coupling, which nothing else has, and a glass's lie in the tails of its bands. Against 10 measured activation energies of H₂'s reaction with dangling bonds and of the H's loss, with zero-point terms, HSE06 was 0.35 eV off on average (16% of their size). That missed our marks, but beat predicting no change between like cases. The others' mean misses were: HISS 0.36 eV (17%), r²SCAN 0.39 eV (18%). At the Si and Ge of a channel, its barriers counted from H₂ in the gas were on average 0.33 eV too low (21%), and its energies to free an H atom 0.48 eV too high (18%). Some of the measured barriers count from H₂ dissolved in the oxide, which could move that first error by 0.1 eV (6%) either way. Those are all in Si, SiGe, SiC or SiO₂, and no other material's, passivant's or step's energy was checked. r²SCAN's anharmonic X–H stretches were on average 2.6% from 12 measured ones, some of them on free surfaces. That failed our check, as it did no better between like cases than predicting no change. Against 10 measured levels of dangling bonds at Si and SiC under SiO₂, HSE06 was 0.58 eV off on average (28% of the gap). That failed our check, as it did no better between like cases than predicting no change. On Si its +1/0 levels were on average 0.31 eV too low (28%), and its 0/−1 levels 0.13 eV too high (12%). On SiC those of a C adatom over a second-layer C, which may not be the measured centre, were 2.01 eV too high (62%). On the hollow site, which was tried afterwards, its +1/0 level was 0.43 eV too low (13%), and its 0/−1 level 0.92 eV too high (28%). Against 46 measured levels of main-group defects in bulk crystals, placed in the middle of such stacks' channels, HSE06 gave a value for 43, and was 0.13 eV off on average (7% of the gap). That missed our marks, but beat predicting no change between like cases. Against 24 measured levels of transition metals placed likewise, HSE06 was 0.18 eV off on average (13% of the gap). That passed our check. Against 9 measured levels in insulators, which are less surely assigned, HSE06 gave a value for 7, and was 0.54 eV off on average (8% of the insulator's calculated gap), mostly too low. That missed our marks, but beat predicting no change between like cases. Against 36 measured valence offsets at insulators, HSE06 was 0.73 eV off on average (36% of their size), mostly too low. That missed our marks, but beat predicting no change between like cases. HSE06's isotropic hyperfine couplings were a median of 22% from 9 measured ones. That missed our marks, but beat predicting no change between like cases."], "members": [{"member": "H", "note": "In HSE06's charge +3 the passivant has left the defect's own atoms, and bonds to N150. In HSE06's charge +2 the passivant has left the defect's own atoms, and bonds to N160. In HSE06's charge +1 the passivant has left the defect's own atoms, and bonds to N160. Bare: In r²SCAN charge −3 lies 0.59 eV lower, by its relaxation alone, once the defect has moved to a site nearby, which isn't counted here. Bare: In r²SCAN charge −4 lies 0.86 eV lower, by its relaxation alone, once the defect has moved to a site nearby, which isn't counted here. Bare: In HSE06's charge +2, +1 and 0 a neighbouring C has moved into the vacant site and left its own, which makes another defect. So a level between such a charge and another joins two different defects. Bare: In HSE06 these atoms have left their sites in the clean stack, by up to 3.1 Å: in charge +1 and 0, N152. The energies and levels of such a charge include that rearrangement. With the passivant: In HSE06's charge +3, +2 and +1 a neighbouring C has moved into the vacant site and left its own, which makes another defect. So a level between such a charge and another joins two different defects. With the passivant: In HSE06 these atoms have left their sites in the clean stack, by up to 3.1 Å: in charge +2 and +1, N152. The energies and levels of such a charge include that rearrangement. With the passivant: In charge +1 the atoms ended in different forms in HSE06 and r²SCAN, so part of their difference is one of structure. With the passivant: In HSE06's charge +3 the defect's rebonding has left Si109 short of a bond, about 3 Å away and 5.4 Å into the 4H-SiC from interface 1, 4H-SiC(11-20) under nitrided SiO₂. In HSE06's charge +3 the defect's rebonding has left Si119 short of a bond, about 3 Å away and 3.8 Å into the 4H-SiC from interface 1, 4H-SiC(11-20) under nitrided SiO₂. In HSE06's charge +3 the defect's rebonding has left Si127 short of a bond, about 3 Å away and 3.8 Å into the 4H-SiC from interface 1, 4H-SiC(11-20) under nitrided SiO₂. A carrier on such an atom counts as staying at the defect, but the place given and the model of the images don't follow it there. ", "HSE06": 1.41, "HISS": 1.9, "TASK": 1.02, "r²SCAN": 1.01}, {"member": "2 H", "note": "In HSE06's charge +4 the passivant has left the defect's own atoms, and bonds to N150 and N160. In HSE06's charge +3 the passivant has left the defect's own atoms, and bonds to N150 and N160. Bare: In r²SCAN charge −3 lies 0.59 eV lower, by its relaxation alone, once the defect has moved to a site nearby, which isn't counted here. Bare: In r²SCAN charge −4 lies 0.86 eV lower, by its relaxation alone, once the defect has moved to a site nearby, which isn't counted here. Bare: In HSE06's charge +2, +1 and 0 a neighbouring C has moved into the vacant site and left its own, which makes another defect. So a level between such a charge and another joins two different defects. Bare: In HSE06 these atoms have left their sites in the clean stack, by up to 3.1 Å: in charge +1 and 0, N152. The energies and levels of such a charge include that rearrangement. With the passivant: In HSE06's charge +4, +3 and +2 a neighbouring C has moved into the vacant site and left its own, which makes another defect. So a level between such a charge and another joins two different defects. With the passivant: In HSE06 these atoms have left their sites in the clean stack, by up to 3.0 Å: in charge +4 and +3, C120; in charge +2, N152. The energies and levels of such a charge include that rearrangement. With the passivant: In charge +3 the atoms ended in different forms in HSE06 and r²SCAN, so part of their difference is one of structure. With the passivant: In HSE06's charge +4 and +3 the defect's rebonding has left Si109 short of a bond, about 3 Å away and 5.4 Å into the 4H-SiC from interface 1, 4H-SiC(11-20) under nitrided SiO₂. In HSE06's charge +4 and +3 the defect's rebonding has left Si119 short of a bond, about 3 Å away and 3.8 Å into the 4H-SiC from interface 1, 4H-SiC(11-20) under nitrided SiO₂. In HSE06's charge +4 and +3 the defect's rebonding has left Si127 short of a bond, about 3 Å away and 3.8 Å into the 4H-SiC from interface 1, 4H-SiC(11-20) under nitrided SiO₂. A carrier on such an atom counts as staying at the defect, but the place given and the model of the images don't follow it there. ", "HSE06": 1.49, "HISS": 1.9, "TASK": 1.15, "r²SCAN": 1.11}, {"member": "3 H", "note": "Bare: In r²SCAN charge −3 lies 0.59 eV lower, by its relaxation alone, once the defect has moved to a site nearby, which isn't counted here. Bare: In r²SCAN charge −4 lies 0.86 eV lower, by its relaxation alone, once the defect has moved to a site nearby, which isn't counted here. Bare: In HSE06's charge +2, +1 and 0 a neighbouring C has moved into the vacant site and left its own, which makes another defect. So a level between such a charge and another joins two different defects. Bare: In HSE06 these atoms have left their sites in the clean stack, by up to 3.1 Å: in charge +1 and 0, N152. The energies and levels of such a charge include that rearrangement. With the passivant: In HSE06's charge +3 and +2 a neighbouring C has moved into the vacant site and left its own, which makes another defect. So a level between such a charge and another joins two different defects. With the passivant: In HSE06 these atoms have left their sites in the clean stack, by up to 3.1 Å: in charge +3 and +2, N152. The energies and levels of such a charge include that rearrangement.", "HSE06": 1.6, "HISS": 2.03, "TASK": 1.24, "r²SCAN": 1.24}], "agreement": {"margin": 0.05, "HISS against HSE06": {"on_each_member's_sign": {"agree": 3, "disagree": 0}, "on_each_pair's_order": {"agree": 2, "disagree": 0, "too_close_to_tell": 1}, "mean_difference": 0.443, "mean_absolute_difference_as_percent_of_the_mean_size": 29.6, "mean_absolute_difference_in_changes_between_members_as_percent_of_their_mean_size": 42.1}, "TASK against HSE06": {"on_each_member's_sign": {"agree": 3, "disagree": 0}, "on_each_pair's_order": {"agree": 3, "disagree": 0}, "mean_difference": -0.363, "mean_absolute_difference_as_percent_of_the_mean_size": 24.2, "mean_absolute_difference_in_changes_between_members_as_percent_of_their_mean_size": 26.3}, "r²SCAN against HSE06": {"on_each_member's_sign": {"agree": 3, "disagree": 0}, "on_each_pair's_order": {"agree": 3, "disagree": 0}, "mean_difference": -0.38, "mean_absolute_difference_as_percent_of_the_mean_size": 25.3, "mean_absolute_difference_in_changes_between_members_as_percent_of_their_mean_size": 21.1}}}, {"quantity": "the level −1/−2 with the passivant, in eV over the valence edge of 4H-SiC", "methods_and_checks": ["Plane-wave PAW DFT, with waves that fade out about a cutoff of 510 eV and end at 561, the one k-point (¼, ¼, ¼) and 0.01 eV of Gaussian smearing. The meta-GGA r²SCAN and the screened hybrid HSE06 each relaxed all the atoms, at a fixed lattice. The learned potential PET-MAD proposed the forms. Each defect is in its lowest held charge, and a group such as OH is whole unless a note says otherwise. A layer's band edges are calculated apart, in the same functional on a k-mesh, and lined up by the potential at its inner atoms. They are the bulk material's, and lack a thin layer's confinement, though a monolayer's are those of the lone sheet. A crystal's have r²SCAN's shift from spin–orbit coupling, which nothing else has, and a glass's lie in the tails of its bands. Against 10 measured activation energies of H₂'s reaction with dangling bonds and of the H's loss, with zero-point terms, HSE06 was 0.35 eV off on average (16% of their size). That missed our marks, but beat predicting no change between like cases. The others' mean misses were: HISS 0.36 eV (17%), r²SCAN 0.39 eV (18%). At the Si and Ge of a channel, its barriers counted from H₂ in the gas were on average 0.33 eV too low (21%), and its energies to free an H atom 0.48 eV too high (18%). Some of the measured barriers count from H₂ dissolved in the oxide, which could move that first error by 0.1 eV (6%) either way. Those are all in Si, SiGe, SiC or SiO₂, and no other material's, passivant's or step's energy was checked. r²SCAN's anharmonic X–H stretches were on average 2.6% from 12 measured ones, some of them on free surfaces. That failed our check, as it did no better between like cases than predicting no change. Against 10 measured levels of dangling bonds at Si and SiC under SiO₂, HSE06 was 0.58 eV off on average (28% of the gap). That failed our check, as it did no better between like cases than predicting no change. On Si its +1/0 levels were on average 0.31 eV too low (28%), and its 0/−1 levels 0.13 eV too high (12%). On SiC those of a C adatom over a second-layer C, which may not be the measured centre, were 2.01 eV too high (62%). On the hollow site, which was tried afterwards, its +1/0 level was 0.43 eV too low (13%), and its 0/−1 level 0.92 eV too high (28%). Against 46 measured levels of main-group defects in bulk crystals, placed in the middle of such stacks' channels, HSE06 gave a value for 43, and was 0.13 eV off on average (7% of the gap). That missed our marks, but beat predicting no change between like cases. Against 24 measured levels of transition metals placed likewise, HSE06 was 0.18 eV off on average (13% of the gap). That passed our check. Against 9 measured levels in insulators, which are less surely assigned, HSE06 gave a value for 7, and was 0.54 eV off on average (8% of the insulator's calculated gap), mostly too low. That missed our marks, but beat predicting no change between like cases. Against 36 measured valence offsets at insulators, HSE06 was 0.73 eV off on average (36% of their size), mostly too low. That missed our marks, but beat predicting no change between like cases. HSE06's isotropic hyperfine couplings were a median of 22% from 9 measured ones. That missed our marks, but beat predicting no change between like cases."], "members": [{"member": "H", "note": "In HSE06's charge +3 the passivant has left the defect's own atoms, and bonds to N150. In HSE06's charge +2 the passivant has left the defect's own atoms, and bonds to N160. In HSE06's charge +1 the passivant has left the defect's own atoms, and bonds to N160. Bare: In r²SCAN charge −3 lies 0.59 eV lower, by its relaxation alone, once the defect has moved to a site nearby, which isn't counted here. Bare: In r²SCAN charge −4 lies 0.86 eV lower, by its relaxation alone, once the defect has moved to a site nearby, which isn't counted here. Bare: In HSE06's charge +2, +1 and 0 a neighbouring C has moved into the vacant site and left its own, which makes another defect. So a level between such a charge and another joins two different defects. Bare: In HSE06 these atoms have left their sites in the clean stack, by up to 3.1 Å: in charge +1 and 0, N152. The energies and levels of such a charge include that rearrangement. With the passivant: In HSE06's charge +3, +2 and +1 a neighbouring C has moved into the vacant site and left its own, which makes another defect. So a level between such a charge and another joins two different defects. With the passivant: In HSE06 these atoms have left their sites in the clean stack, by up to 3.1 Å: in charge +2 and +1, N152. The energies and levels of such a charge include that rearrangement. With the passivant: In charge +1 the atoms ended in different forms in HSE06 and r²SCAN, so part of their difference is one of structure. With the passivant: In HSE06's charge +3 the defect's rebonding has left Si109 short of a bond, about 3 Å away and 5.4 Å into the 4H-SiC from interface 1, 4H-SiC(11-20) under nitrided SiO₂. In HSE06's charge +3 the defect's rebonding has left Si119 short of a bond, about 3 Å away and 3.8 Å into the 4H-SiC from interface 1, 4H-SiC(11-20) under nitrided SiO₂. In HSE06's charge +3 the defect's rebonding has left Si127 short of a bond, about 3 Å away and 3.8 Å into the 4H-SiC from interface 1, 4H-SiC(11-20) under nitrided SiO₂. A carrier on such an atom counts as staying at the defect, but the place given and the model of the images don't follow it there. ", "HSE06": 2.29, "HISS": 2.66, "TASK": 1.91, "r²SCAN": 1.9}, {"member": "2 H", "note": "In HSE06's charge +4 the passivant has left the defect's own atoms, and bonds to N150 and N160. In HSE06's charge +3 the passivant has left the defect's own atoms, and bonds to N150 and N160. Bare: In r²SCAN charge −3 lies 0.59 eV lower, by its relaxation alone, once the defect has moved to a site nearby, which isn't counted here. Bare: In r²SCAN charge −4 lies 0.86 eV lower, by its relaxation alone, once the defect has moved to a site nearby, which isn't counted here. Bare: In HSE06's charge +2, +1 and 0 a neighbouring C has moved into the vacant site and left its own, which makes another defect. So a level between such a charge and another joins two different defects. Bare: In HSE06 these atoms have left their sites in the clean stack, by up to 3.1 Å: in charge +1 and 0, N152. The energies and levels of such a charge include that rearrangement. With the passivant: In HSE06's charge +4, +3 and +2 a neighbouring C has moved into the vacant site and left its own, which makes another defect. So a level between such a charge and another joins two different defects. With the passivant: In HSE06 these atoms have left their sites in the clean stack, by up to 3.0 Å: in charge +4 and +3, C120; in charge +2, N152. The energies and levels of such a charge include that rearrangement. With the passivant: In charge +3 the atoms ended in different forms in HSE06 and r²SCAN, so part of their difference is one of structure. With the passivant: In HSE06's charge +4 and +3 the defect's rebonding has left Si109 short of a bond, about 3 Å away and 5.4 Å into the 4H-SiC from interface 1, 4H-SiC(11-20) under nitrided SiO₂. In HSE06's charge +4 and +3 the defect's rebonding has left Si119 short of a bond, about 3 Å away and 3.8 Å into the 4H-SiC from interface 1, 4H-SiC(11-20) under nitrided SiO₂. In HSE06's charge +4 and +3 the defect's rebonding has left Si127 short of a bond, about 3 Å away and 3.8 Å into the 4H-SiC from interface 1, 4H-SiC(11-20) under nitrided SiO₂. A carrier on such an atom counts as staying at the defect, but the place given and the model of the images don't follow it there. ", "HSE06": 2.25, "HISS": 2.71, "TASK": 1.86, "r²SCAN": 1.87}], "agreement": {"margin": 0.05, "HISS against HSE06": {"on_each_member's_sign": {"agree": 2, "disagree": 0}, "on_each_pair's_order": {"agree": 0, "disagree": 0, "too_close_to_tell": 1}, "mean_difference": 0.415, "mean_absolute_difference_as_percent_of_the_mean_size": 18.3, "mean_absolute_difference_in_changes_between_members_as_percent_of_their_mean_size": null}, "TASK against HSE06": {"on_each_member's_sign": {"agree": 2, "disagree": 0}, "on_each_pair's_order": {"agree": 0, "disagree": 0, "too_close_to_tell": 1}, "mean_difference": -0.385, "mean_absolute_difference_as_percent_of_the_mean_size": 17.0, "mean_absolute_difference_in_changes_between_members_as_percent_of_their_mean_size": null}, "r²SCAN against HSE06": {"on_each_member's_sign": {"agree": 2, "disagree": 0}, "on_each_pair's_order": {"agree": 0, "disagree": 0, "too_close_to_tell": 1}, "mean_difference": -0.385, "mean_absolute_difference_as_percent_of_the_mean_size": 17.0, "mean_absolute_difference_in_changes_between_members_as_percent_of_their_mean_size": null}}}]}